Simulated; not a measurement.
{"formula": "LaNiO2", "space_group": "P4/mmm", "property": "relaxed structure and ground state", "method": {"name": "r²SCAN", "program": "VASP 6.6.1", "in_general": "The crystal is relaxed with density functional theory in VASP, a plane-wave PAW code, using r²SCAN, a meta-GGA functional, with spin. DFT starts from a learned potential's guess (PET-MAD or PET-OMat) where that lies near the starting structure, and from the starting structure too where the guess goes far. A few collinear magnetic orders are tried wherever a moment survives, and the relaxation keeps the starting symmetry unless such an order lowers it. All this is at 0 K, for perfectly ordered crystals, without zero-point energy, spin–orbit coupling, a Hubbard U or long-range dispersion forces. VASP gives the energies, forces and stresses, and our own optimiser moves the atoms and the cell, with the stress corrected for the finite cutoff.", "caveats": ["In our tests r²SCAN made most magnetic metals' net moments too large, a few by over half. A weak moment can be several times too large, and even a large one may not be real.", "The ground state's runs didn't search the filling of the open d or f shell, so a state of lower energy, perhaps with a gap, may have been missed."]}, "notes": ["In our tests r²SCAN made most magnetic metals' net moments too large, a few by over half. A weak moment can be several times too large, and even a large one may not be real."], "values": {"volume_Å3_per_atom": 13.13, "density_g_per_cm3": 7.26, "formation_energy_eV_per_atom": -2.462, "cohesive_energy_eV_per_atom": 6.01, "band_gap_eV": 0.0, "magnetic_order": "antiferromagnetic", "net_spin_moment_μB_per_formula_unit": 0.0, "largest_atomic_spin_moment_μB": 0.98}, "structure": {"cell": {"a": 3.957, "c": 3.356}, "sites": [["La", "1a", 0, 0, 0], ["Ni", "1d", 0.5, 0.5, 0.5], ["O", "2e", 0, 0.5, 0.5]], "relaxed_in": "r²SCAN", "starting_structure": "a calculated one from the Materials Project", "before_relaxation": {"space_group": "P4/mmm", "cell": {"a": 4.002, "c": 3.339}, "sites": [["La", "1a", 0, 0, 0], ["Ni", "1d", 0.5, 0.5, 0.5], ["O", "2e", 0, 0.5, 0.5]]}}, "notes_on_the_results": {"notes": ["Relaxed LaNiO₂: space group P4/mmm, 4 atoms in the primitive cell, 13.13 Å³ per atom, 7.26 g/cm³", "Neighbours: La has 8 O at 2.59 Å and 8 Ni at 3.26 Å [LaO₈ cube]. Ni has 4 O at 1.98 Å and 8 La at 3.26 Å. O has 2 Ni at 1.98 Å (180° apart) and 4 La at 2.59 Å. The shortest La–La distance is 3.36 Å and Ni–Ni 3.36 Å.", "Formation energy: −2.462 eV per atom, from double hcp La (space group P6_3/mmc), ferromagnetic fcc Ni (space group Fm-3m) and O₂ molecules.", "Magnetism: antiferromagnetic, with no net moment. Spins are parallel out to 3.36 Å, and opposed in all of the Ni–Ni pairs at 3.96 Å and in all at 5.19 Å. The spins form alternating (110) layers, 2.8 Å apart. The pairs that O bridges at over 140° are Ni–O–Ni at 3.96 Å (180°), all opposed. The moments within atomic spheres, whose radii are about 0.4 of each atom's shortest bond and so grow with it, are Ni ±0.98 μB.", "This is the lowest state found from 12 collinear starts. On the structure relaxed from parallel spins, rougher runs with fewer k-points give the states these energies in meV per Ni, by the share of Ni–Ni pairs that are opposed: this order (none at 3.38 Å and all at 3.94 Å), −68; all at 3.38 Å and all at 3.94 Å, −68; half at 3.38 Å and all at 3.94 Å, −61; all at 3.38 Å and 3/4 at 3.94 Å, −45; parallel, 0. With each relaxed and with the full k-points, this state lies 72 meV per Ni below parallel spins. The list leaves out further states, from −44 up.", "Band gap (r²SCAN): none, as the valence and conduction bands overlap, by at least 0.09 eV. The density of states at the Fermi level, averaged over about 0.1 eV, is 0.10 per eV per atom."]}, "run_times": {"this_calculation": ["VASP, r²SCAN single point, 15 runs: from 57 s (4 atoms, 250 k-points, light settings) to 2.0 h (16 atoms, 64 k-points, spin-polarised, light settings) on 4 vCPUs (AMD EPYC), summing to 6.6 h.", "The learned potential PET-OMat, finite-difference Hessian to precondition DFT's relaxation, 3 runs: from 8 s (4 atoms) to 14 s (8 atoms) on 4 vCPUs, summing to 30 s.", "VASP, r²SCAN relaxation (4 atoms, 360 k-points, spin-polarised, 3 steps): 5.9 min on 4 vCPUs (AMD EPYC).", "VASP, r²SCAN relaxation, 2 runs (spin-polarised): 4.8 min (4 atoms, 2,000 k-points, 2 steps) and 11 min (8 atoms, 180 k-points, 3 steps) on 16 vCPUs (AMD EPYC).", "VASP, r²SCAN single point with band energies (8 atoms, 400 k-points, bands at 504 k-points, spin-polarised): 32 min on 16 vCPUs (AMD EPYC).", "Together these used 39 vCPU-hours."]}}